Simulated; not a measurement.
{"material": "amorphous SiO₂/largely crystalline HfO₂ with an oxide layer of 75% Bi and 25% La", "family": "dipole layers between amorphous silica and largely crystalline hafnia", "design": {"dopant": "La", "codopant": "Bi", "share": 75}, "added_cations_1e14_per_cm2": {"Bi": 5.44, "La": 1.81}, "method": "Learned potentials made this structure. NEP89 quenched the two films, and PET-MAD relaxed them, and then, with every mass set to 25 u, melted the middle of the stack at 5000 K, held it at 3200 K for 4.5 ps, cooled it to 1400 K in 9 ps and then to 100 K, and relaxed it. r²SCAN at 500 eV (PAW, Γ point, dipole correction) then relaxed it for up to 12 steps, towards 0.12 eV/Å. Atoms tagged 0 stayed where the potentials put them, and those tagged 2 moved as one body. The undoped stacks' and crystalline oxides' values were calculated beforehand in the DFT code, with the same PAW files. A threshold shift is the vacuum step of a blank, which is the same stack with a layer of HfO₂, less this stack's.", "check_against_measurements": "This method missed its check: for six elements, differences between mean shifts were 0.32 V off, where 0.25 was allowed and predicting no change gives 0.44. That supports a large change's direction, and not its size. The other quantities are unchecked. No measured shift was compared for Bi.", "limits": "There is no silicon channel, gate metal or fixed charge, and the layer was put at the interface by hand. The potentials have no explicit long-range electrostatics. PET-MAD's energies favour large dipoles more than r²SCAN's do, so it probably exaggerates differences between layers. The slab's free faces can set its gap. The melt's height is fixed by an assumed volume for each oxide, which the added thickness mostly repeats.", "note": "This is one small glass. Its step scatters from glass to glass by 0.6 to 1.2 V, depending on the layer, so only the mean of many is a prediction. A state's shares are as the DFT code divides it among the atoms, and another division would give other shares.", "zero_of_the_shifts": "The blank only adds HfO₂ to HfO₂, which should shift nothing, yet its vacuum step lies 0.26 ± 0.05 V from that of the stack with no layer, for an unknown cause. So the zero of these shifts is unsure by about that much, and those from the blank were mostly more negative than the measured ones.", "threshold_shift_of_all_cells_V": {"mean": -0.705, "standard_error": 0.06, "cells": 126, "mean_from_the_stack_with_no_layer": -0.448}, "r2SCAN": {"vacuum_step_hafnia_less_silica_eV": -0.969, "slab_gap_eV": 3.898, "highest_filled_state_shares": {"O": 0.8, "Si": 0.0, "Hf": 0.03, "La": 0.01, "Bi": 0.16}, "lowest_empty_state_shares": {"O": 0.44, "Si": 0.05, "Hf": 0.01, "La": 0.0, "Bi": 0.49}, "threshold_shift_V": 0.235, "largest_force_left_eV_per_angstrom": 0.09, "dopants": {"Bi": {"effective_coordination_number": 3.99, "oxygen_bond_angstrom": 2.208, "share_of_its_oxygens_on_Si": 0.48, "share_of_its_oxygens_on_Hf": 0.57}, "La": {"effective_coordination_number": 6.27, "oxygen_bond_angstrom": 2.435, "share_of_its_oxygens_on_Si": 0.25, "share_of_its_oxygens_on_Hf": 0.83}}, "Si_O_Si_bridges": 41, "oxygens_on_one_Si": 14, "O_O_bonds": 0}, "structure_from_the_learned_potentials": {"cell_angstrom": [10.5, 10.5, 30.0], "elements": "O O Si O O O O O O O Si O O O Si Si O O Si Si O O Si Si O O Si O Si Si O Si Si Si Si Si O Si Si O Si O Si O O O O O Si O O O O O O Si O O O O O O O Si O O Si O O O O O O Hf Hf Hf O O O Hf O O O O O Hf O O O Hf Hf Hf O O O Hf O O O O O Hf O O O O O O O Hf O O O O Hf O Hf O O Hf Hf O O O Hf O O O O O Hf O Hf Hf Hf Hf O Hf O O O Hf O Hf O La O O O O O Bi O Bi Bi O Bi O La Bi O Bi O O", "tags": "10100010110100101111011010000011100011111111101011110000100000100001011122112221211122111112122221211212212122121111121221112222222111121112222111111111111111111111", "positions_angstrom": [[8.414, 8.973, 10.146], [10.096, 2.97, 6.27], [1.083, 9.644, 11.433], [10.276, 7.886, 8.393], [8.275, 9.634, 7.749], [0.673, 5.413, 7.511], [7.989, 4.082, 10.67], [6.567, 9.819, 5.604], [1.062, 6.318, 9.952], [0.88, 0.566, 12.202], [7.968, 6.648, 6.618], [6.306, 6.181, 13.579], [10.433, 0.871, 7.814], [6.603, 4.826, 8.61], [6.449, 7.174, 12.308], [10.237, 1.318, 6.259], [7.162, 6.613, 16.098], [9.779, 6.96, 13.712], [10.029, 1.462, 12.278], [1.999, 5.42, 10.932], [8.426, 7.992, 5.763], [3.672, 2.269, 11.362], [7.003, 5.508, 14.962], [3.906, 7.888, 8.168], [3.226, 6.434, 11.379], [9.047, 0.356, 5.635], [1.273, 0.52, 8.645], [5.052, 3.951, 6.789], [8.095, 9.594, 6.136], [8.754, 8.41, 8.701], [9.151, 9.426, 14.359], [3.71, 7.968, 11.229], [3.125, 2.712, 9.895], [2.573, 0.771, 6.105], [4.541, 2.48, 7.24], [5.128, 10.182, 6.27], [2.544, 8.992, 11.714], [0.524, 7.005, 14.787], [9.244, 8.412, 13.106], [7.717, 8.166, 12.569], [6.605, 4.865, 10.271], [5.097, 8.084, 12.109], [4.672, 3.22, 12.248], [2.661, 4.256, 9.986], [1.202, 4.88, 12.19], [2.347, 10.496, 7.541], [8.312, 4.663, 14.613], [4.578, 6.407, 8.02], [8.873, 2.926, 9.893], [9.992, 2.532, 11.018], [6.705, 6.354, 10.918], [7.957, 1.67, 9.506], [7.896, 7.128, 8.188], [5.435, 1.147, 6.952], [3.135, 2.264, 6.444], [9.962, 4.317, 7.232], [8.676, 0.565, 12.178], [4.354, 2.448, 8.846], [2.32, 7.533, 7.93], [6.473, 6.124, 6.261], [8.878, 5.3, 6.508], [1.109, 0.936, 5.424], [4.106, 8.391, 9.699], [0.96, 6.769, 8.405], [9.624, 3.639, 8.678], [4.681, 8.892, 7.155], [5.628, 5.337, 7.412], [1.874, 1.827, 9.386], [3.78, 10.468, 5.346], [10.365, 8.715, 11.97], [10.029, 2.387, 13.61], [0.973, 9.942, 9.824], [5.769, 5.607, 22.644], [7.024, 2.105, 24.225], [8.785, 0.427, 15.608], [5.767, 2.113, 20.564], [8.492, 5.609, 22.83], [5.77, 2.106, 22.643], [5.732, 0.356, 24.6], [5.932, 5.488, 20.467], [5.73, 7.362, 24.6], [7.596, 8.767, 19.687], [9.812, 3.971, 20.811], [10.164, 9.144, 18.802], [0.477, 3.858, 24.592], [9.608, 7.358, 23.118], [2.046, 7.301, 20.673], [10.011, 7.366, 21.034], [9.835, 0.21, 20.999], [8.711, 0.032, 19.203], [3.293, 0.364, 19.073], [7.026, 9.104, 24.225], [8.148, 10.089, 17.245], [3.244, 2.108, 22.839], [5.772, 9.102, 22.642], [9.606, 3.857, 23.117], [0.478, 0.357, 24.592], [2.055, 5.472, 18.99], [8.494, 9.106, 22.831], [4.532, 3.859, 21.01], [10.12, 5.847, 18.714], [4.356, 7.36, 23.13], [2.646, 7.147, 17.21], [8.173, 7.356, 24.648], [2.918, 3.858, 24.652], [9.587, 1.882, 19.075], [5.73, 3.86, 24.6], [0.067, 0.741, 16.314], [8.171, 3.858, 24.644], [1.769, 9.106, 24.225], [7.0, 3.639, 20.305], [0.476, 7.357, 24.592], [7.431, 5.977, 19.35], [1.848, 3.759, 20.774], [0.658, 5.7, 20.533], [6.99, 0.646, 20.103], [0.618, 2.094, 20.435], [0.52, 5.602, 22.636], [4.555, 5.525, 19.022], [1.77, 5.605, 24.224], [7.025, 5.608, 24.225], [2.194, 9.08, 18.984], [4.57, 0.349, 20.994], [7.436, 1.81, 15.392], [9.607, 0.358, 23.119], [3.242, 9.11, 22.839], [2.918, 0.358, 24.654], [3.242, 5.609, 22.838], [0.517, 2.105, 22.637], [8.173, 0.356, 24.647], [4.358, 0.358, 23.131], [1.833, 0.461, 20.536], [3.372, 7.334, 19.097], [5.889, 9.228, 20.492], [0.763, 9.024, 20.51], [4.358, 3.86, 23.128], [3.84, 3.939, 13.452], [3.254, 3.842, 19.332], [1.928, 2.287, 18.687], [0.519, 9.103, 22.637], [8.49, 2.107, 22.831], [1.771, 2.107, 24.224], [2.916, 7.358, 24.653], [1.085, 5.545, 17.175], [5.775, 4.456, 15.425], [1.416, 9.206, 16.712], [5.794, 2.307, 13.003], [10.401, 7.112, 16.334], [2.928, 4.343, 16.685], [1.258, 5.546, 14.952], [4.512, 2.153, 18.992], [7.264, 0.117, 10.729], [5.404, 4.143, 11.094], [8.69, 4.022, 18.883], [1.573, 2.317, 16.445], [2.925, 0.412, 17.118], [3.616, 5.468, 14.986], [1.509, 8.225, 14.585], [8.372, 7.479, 17.836], [5.512, 2.352, 15.095], [0.168, 3.792, 17.083], [9.648, 4.438, 12.915], [4.952, 7.365, 20.892], [4.647, 9.135, 18.938]]}, "structure_after_r2SCAN": {"cell_angstrom": [10.5, 10.5, 30.0], "elements": "O O Si O O O O O O O Si O O O Si Si O O Si Si O O Si Si O O Si O Si Si O Si Si Si Si Si O Si Si O Si O Si O O O O O Si O O O O O O Si O O O O O O O Si O O Si O O O O O O Hf Hf Hf O O O Hf O O O O O Hf O O O Hf Hf Hf O O O Hf O O O O O Hf O O O O O O O Hf O O O O Hf O Hf O O Hf Hf O O O Hf O O O O O Hf O Hf Hf Hf Hf O Hf O O O Hf O Hf O La O O O O O Bi O Bi Bi O Bi O La Bi O Bi O O", "tags": "10100010110100101111011010000011100011111111101011110000100000100001011122112221211122111112122221211212212122121111121221112222222111121112222111111111111111111111", "positions_angstrom": [[8.424, 8.98, 10.147], [10.096, 2.97, 6.27], [1.247, 9.626, 11.384], [10.276, 7.886, 8.393], [8.275, 9.634, 7.749], [0.673, 5.413, 7.511], [8.008, 4.001, 10.65], [6.567, 9.819, 5.604], [1.08, 6.318, 9.951], [1.032, 0.545, 12.156], [7.968, 6.648, 6.618], [6.616, 6.005, 13.42], [10.433, 0.871, 7.814], [6.603, 4.826, 8.61], [6.649, 7.108, 12.238], [10.237, 1.318, 6.259], [7.341, 6.743, 15.868], [10.119, 6.835, 13.483], [10.189, 1.448, 12.22], [2.05, 5.416, 10.895], [8.426, 7.992, 5.763], [3.689, 2.31, 11.354], [7.31, 5.502, 14.882], [3.906, 7.888, 8.168], [3.26, 6.435, 11.368], [9.047, 0.356, 5.635], [1.273, 0.52, 8.645], [5.052, 3.951, 6.789], [8.095, 9.594, 6.136], [8.754, 8.41, 8.701], [9.493, 9.279, 14.272], [3.841, 7.937, 11.224], [3.13, 2.722, 9.887], [2.573, 0.771, 6.105], [4.541, 2.48, 7.24], [5.128, 10.182, 6.27], [2.735, 9.044, 11.66], [0.953, 6.937, 14.463], [9.481, 8.297, 13.003], [7.92, 8.085, 12.549], [6.669, 4.845, 10.245], [5.253, 7.98, 12.094], [4.79, 3.193, 12.198], [2.7, 4.279, 9.919], [1.266, 4.791, 12.125], [2.347, 10.496, 7.541], [8.708, 4.741, 14.675], [4.578, 6.407, 8.02], [8.895, 2.863, 9.867], [10.062, 2.464, 10.939], [6.866, 6.347, 10.82], [7.991, 1.588, 9.528], [7.896, 7.128, 8.188], [5.435, 1.147, 6.952], [3.135, 2.264, 6.444], [9.962, 4.317, 7.232], [8.837, 0.541, 12.262], [4.354, 2.448, 8.846], [2.32, 7.533, 7.93], [6.473, 6.124, 6.261], [8.878, 5.3, 6.508], [1.109, 0.936, 5.424], [4.205, 8.36, 9.689], [0.96, 6.769, 8.405], [9.624, 3.639, 8.678], [4.681, 8.892, 7.155], [5.628, 5.337, 7.412], [1.877, 1.833, 9.383], [3.78, 10.468, 5.346], [10.522, 8.677, 11.827], [10.228, 2.389, 13.536], [1.055, 9.911, 9.789], [6.211, 5.622, 22.199], [7.466, 2.12, 23.781], [9.169, 0.499, 15.241], [6.167, 2.136, 20.119], [8.934, 5.624, 22.386], [6.212, 2.121, 22.199], [6.174, 0.371, 24.156], [6.352, 5.5, 20.026], [6.172, 7.377, 24.155], [8.044, 8.802, 19.295], [10.242, 3.99, 20.393], [10.603, 9.181, 18.363], [0.919, 3.873, 24.147], [10.05, 7.373, 22.674], [2.498, 7.366, 20.285], [10.447, 7.392, 20.593], [10.284, 0.228, 20.566], [9.14, 0.069, 18.811], [3.728, 0.378, 18.601], [7.468, 9.119, 23.781], [8.546, 10.183, 16.88], [3.686, 2.123, 22.395], [6.215, 9.118, 22.197], [10.049, 3.872, 22.673], [0.92, 0.372, 24.148], [2.508, 5.576, 18.64], [8.936, 9.122, 22.387], [4.948, 3.877, 20.541], [10.537, 5.847, 18.337], [4.798, 7.375, 22.685], [3.149, 7.116, 16.758], [8.616, 7.371, 24.204], [3.361, 3.873, 24.207], [10.014, 1.917, 18.653], [6.173, 3.875, 24.156], [0.479, 0.764, 15.935], [8.614, 3.873, 24.199], [2.211, 9.121, 23.781], [7.416, 3.646, 19.86], [0.919, 7.372, 24.148], [7.875, 6.004, 18.963], [2.28, 3.758, 20.262], [1.098, 5.734, 20.132], [7.406, 0.669, 19.684], [1.072, 2.108, 19.985], [0.962, 5.617, 22.191], [5.012, 5.548, 18.554], [2.212, 5.62, 23.779], [7.468, 5.623, 23.78], [2.638, 9.082, 18.516], [4.985, 0.374, 20.539], [7.747, 1.832, 15.119], [10.049, 0.373, 22.675], [3.684, 9.125, 22.395], [3.36, 0.373, 24.21], [3.685, 5.624, 22.393], [0.959, 2.12, 22.193], [8.615, 0.371, 24.202], [4.8, 0.373, 22.686], [2.279, 0.466, 20.086], [3.833, 7.368, 18.703], [6.32, 9.269, 20.054], [1.212, 9.05, 20.069], [4.801, 3.875, 22.684], [4.103, 3.905, 13.477], [3.692, 3.867, 18.794], [2.362, 2.235, 18.221], [0.961, 9.118, 22.193], [8.932, 2.122, 22.387], [2.213, 2.122, 23.779], [3.358, 7.373, 24.208], [1.486, 5.547, 16.869], [6.151, 4.41, 15.372], [1.823, 9.226, 16.273], [5.944, 2.218, 12.821], [10.846, 7.11, 16.003], [3.365, 4.292, 16.549], [1.758, 5.532, 14.7], [4.96, 2.167, 18.502], [7.33, 0.116, 10.865], [5.44, 4.181, 11.053], [9.11, 4.025, 18.477], [1.976, 2.324, 16.008], [3.384, 0.401, 16.633], [4.076, 5.562, 14.951], [1.887, 8.17, 14.163], [8.807, 7.525, 17.478], [5.795, 2.313, 14.966], [0.609, 3.791, 16.71], [9.726, 4.42, 12.804], [5.364, 7.385, 20.432], [5.106, 9.161, 18.485]]}, "run_times": ["melt and quench of 2 cells with the learned potential PET-MAD, 64 runs (164 atoms): 2,636 to 8,797 s each on 4 vCPUs (AMD EPYC, Intel Xeon).", "r²SCAN relaxation, 127 runs (164 atoms): 116 to 1,249 s each on 16 vCPUs (AMD EPYC, Intel Xeon).", "HSE06 single point, 4 runs (164 atoms): 659 to 1,110 s each on 16 vCPUs (Intel Xeon)."]}